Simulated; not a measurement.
{"formula": "TmNi4In", "space_group": "F-43m", "property": "surface energy and work function", "of": {"face": "(1 1 1)", "terminations": ["In, with Ni at 0.49 Å beneath it as cut", "3 Ni, with Tm at 1.50 Å beneath it as cut"]}, "method": {"name": "r²SCAN on a slab", "program": "our DFT code", "known_error": "In our r²SCAN tests, work functions were 0.2 eV too low on average and up to 0.7 (37 faces of 16 crystals), and five elements' mean surface energies within 21% of measurement; compounds' are untested."}, "notes": ["The slab has no spin, so any moment that Ni would take up at the face is left out.", "The surface stress is rough: in our test on one face of a metal, it went from 0.8 to 1.9 N/m with the mesh and the thickness.", "The cut breaks 28.8 Ni–In (2.87 Å), 14.4 Ni–Ni (2.43 Å), 14.4 Tm–Ni (2.88 Å) and 4.8 Tm–In (3.00 Å) bonds per nm², for the two new faces together.", "The slab's two sides differ, so its energy and stress are their means, and any pair of numbers is in the order of the terminations.", "The slab is bare and stoichiometric. A learned potential (PET-OMat) chose its cut and starting positions, from which r²SCAN relaxed it, with its middle held. A reconstruction may have been missed, and no other thickness was tried.", "The remaining notes are on the crystal's structure and ground state.", "Tm is calculated as trivalent, with its 4f electrons held in the core, so their moment and levels are left out. Its PAW file is pslibrary's, regenerated with an added f projector that was set by agreement with VASP."], "values": {"mean_surface_energy_J_per_m2": 1.82, "work_function_eV": [4.49, 4.83], "mean_tensile_surface_stress_averaged_over_directions_N_per_m": 1.2, "outer_atoms_move_out_from_slab_middle_A": [{"In": 0.02}, {"Ni": -0.15}]}, "structure": {"cell": {"a": 6.934}, "sites": [["Tm", "4a", 0, 0, 0], ["Ni", "16e", 0.6241, 0.6241, 0.6241], ["In", "4c", 0.25, 0.25, 0.25]], "relaxed_in": "r²SCAN", "starting_structure": "a measured one from the Crystallography Open Database", "slab": {"atoms": 24, "thickness_A": 16.0, "surface_cell": {"a": 4.9, "b": 4.9, "gamma": 120.0}}}, "ground_state": {"method": "r²SCAN", "program": "our DFT code", "energy_above_hull_meV_per_atom": 0, "magnetic_order_without_4f_moments": "none"}, "notes_on_the_results": {"notes": ["Another cut of this face gives 1.85 J/m², as the mean of its two sides."]}, "run_times": {"this_property": ["The learned potential PET-OMat, first guess at the structure, which DFT may not use (6 atoms): 8 s on 4 vCPUs (Intel Xeon).", "The learned potential PET-OMat, screening and relaxations of candidate slabs, 3 runs (at most 112 atoms): from 44 s (1 face) to 2.7 min (7 faces) on 16 vCPUs (AMD EPYC), summing to 4.2 min.", "Our DFT code, r²SCAN relaxation in a fixed cell, 5 runs (cell with vacuum): from 25 s (24 atoms, 64 k-points, 4 steps) to 3.2 min (48 atoms, 40 k-points, 4 steps) on 16 vCPUs, summing to 8.6 min.", "Our DFT code, r²SCAN single point, 7 runs: from 46 s (24 atoms, 144 k-points, cell with vacuum) to 6.2 min (48 atoms, 84 k-points, cell with vacuum) on 16 vCPUs (Intel Xeon), summing to 19 min.", "Our DFT code, r²SCAN single point, 2 runs (6 atoms): 2.4 min (2,448 k-points) and 4.7 min (2,592 k-points) on 4 vCPUs (Intel Xeon).", "Together these used 8.9 vCPU-hours.", "These runs were for 5 cuts of its faces together."]}}